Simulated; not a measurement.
{"series": "one dangling bond's passivants (at H188, a dangling bond on C, backed by three Si) in a stack of SiO₂ on the polar faces of 4H-SiC (model 3), by the passivant", "what_changes": "the passivant", "about": "These values are gathered from the members' own records, and the series may have further members that aren't given here. A pair of members is compared in the methods that have both. The methods disagree on it if two put it in opposite orders, each by more than any stated margin, and it's otherwise too close to tell if one is within that margin. Signs are counted likewise. A percentage is null where the mean size is within the margin. Agreement between methods doesn't show that they're right.", "quantities": [{"quantity": "the binding energy against the free atoms or radicals, in eV, with the Fermi level at mid-gap in 4H-SiC", "methods_and_checks": ["Plane-wave PAW DFT, with waves that fade out about a cutoff of 510 eV and end at 561, the one k-point (¼, ¼, ¼) and 0.01 eV of Gaussian smearing. The meta-GGA r²SCAN and the screened hybrid HSE06 each relaxed all the atoms, at a fixed lattice. The learned potential PET-MAD proposed the forms. Each defect is in its lowest held charge, and a group such as OH is whole unless a note says otherwise. A layer's band edges are calculated apart, in the same functional on a k-mesh, and lined up by the potential at its inner atoms. They are the bulk material's, and lack a thin layer's confinement, though a monolayer's are those of the lone sheet. A crystal's have r²SCAN's shift from spin–orbit coupling, which nothing else has, and a glass's lie in the tails of its bands. Against 10 measured activation energies of H₂'s reaction with dangling bonds and of the H's loss, with zero-point terms, HSE06 was 0.35 eV off on average (16% of their size). That missed our marks, but beat predicting no change between like cases. The others' mean misses were: HISS 0.36 eV (17%), r²SCAN 0.39 eV (18%). At the Si and Ge of a channel, its barriers counted from H₂ in the gas were on average 0.33 eV too low (21%), and its energies to free an H atom 0.48 eV too high (18%). Some of the measured barriers count from H₂ dissolved in the oxide, which could move that first error by 0.1 eV (6%) either way. Those are all in Si, SiGe, SiC or SiO₂, and no other material's, passivant's or step's energy was checked. r²SCAN's anharmonic X–H stretches were on average 2.6% from 12 measured ones, some of them on free surfaces. That failed our check, as it did no better between like cases than predicting no change. Against 10 measured levels of dangling bonds at Si and SiC under SiO₂, HSE06 was 0.58 eV off on average (28% of the gap). That failed our check, as it did no better between like cases than predicting no change. On Si its +1/0 levels were on average 0.31 eV too low (28%), and its 0/−1 levels 0.13 eV too high (12%). On SiC those of a C adatom over a second-layer C, which may not be the measured centre, were 2.01 eV too high (62%). On the hollow site, which was tried afterwards, its +1/0 level was 0.43 eV too low (13%), and its 0/−1 level 0.92 eV too high (28%). Against 46 measured levels of main-group defects in bulk crystals, placed in the middle of such stacks' channels, HSE06 gave a value for 43, and was 0.13 eV off on average (7% of the gap). That missed our marks, but beat predicting no change between like cases. Against 24 measured levels of transition metals placed likewise, HSE06 was 0.18 eV off on average (13% of the gap). That passed our check. Against 9 measured levels in insulators, which are less surely assigned, HSE06 gave a value for 7, and was 0.54 eV off on average (8% of the insulator's calculated gap), mostly too low. That missed our marks, but beat predicting no change between like cases. Against 36 measured valence offsets at insulators, HSE06 was 0.73 eV off on average (36% of their size), mostly too low. That missed our marks, but beat predicting no change between like cases. HSE06's isotropic hyperfine couplings were a median of 22% from 9 measured ones. That missed our marks, but beat predicting no change between like cases. For SiO₂ on the polar faces of 4H-SiC (model 3), the HSE06 barrier for holes from 4H-SiC into amorphous SiO₂, at its (0001) face, is 0.30 eV (11%) under the median of 4 laboratories' measurements, which span 1.1 eV. For SiO₂ on the polar faces of 4H-SiC (model 3), the HSE06 barrier for electrons from the valence edge of 4H-SiC into amorphous SiO₂, at its (0001) face, is 1.05 eV (18%) under one laboratory's measurement."], "members": [{"member": "F", "note": "The stack was built round an H atom at this site, so a larger passivant may have less room than one that was there as the insulator grew.", "HSE06": 3.41, "HISS": 3.42, "r²SCAN": 3.44}, {"member": "H", "HSE06": 4.38, "HISS": 4.42, "r²SCAN": 4.32}], "agreement": {"margin": 0.05, "all methods": {"on_each_member's_sign": {"agree": 2, "disagree": 0}, "on_each_pair's_order": {"agree": 1, "disagree": 0}}, "HISS against HSE06": {"on_each_member's_sign": {"agree": 2, "disagree": 0}, "on_each_pair's_order": {"agree": 1, "disagree": 0}, "mean_difference": 0.025, "mean_absolute_difference_as_percent_of_the_mean_size": 0.6, "mean_absolute_difference_in_changes_between_members_as_percent_of_their_mean_size": 3.1}, "r²SCAN against HSE06": {"on_each_member's_sign": {"agree": 2, "disagree": 0}, "on_each_pair's_order": {"agree": 1, "disagree": 0}, "mean_difference": -0.015, "mean_absolute_difference_as_percent_of_the_mean_size": 1.2, "mean_absolute_difference_in_changes_between_members_as_percent_of_their_mean_size": 9.3}}}, {"quantity": "the energy that passivation takes up, in eV, with atoms exchanged with their elements and the Fermi level at mid-gap in 4H-SiC", "methods_and_checks": ["Plane-wave PAW DFT, with waves that fade out about a cutoff of 510 eV and end at 561, the one k-point (¼, ¼, ¼) and 0.01 eV of Gaussian smearing. The meta-GGA r²SCAN and the screened hybrid HSE06 each relaxed all the atoms, at a fixed lattice. The learned potential PET-MAD proposed the forms. Each defect is in its lowest held charge, and a group such as OH is whole unless a note says otherwise. A layer's band edges are calculated apart, in the same functional on a k-mesh, and lined up by the potential at its inner atoms. They are the bulk material's, and lack a thin layer's confinement, though a monolayer's are those of the lone sheet. A crystal's have r²SCAN's shift from spin–orbit coupling, which nothing else has, and a glass's lie in the tails of its bands. Against 10 measured activation energies of H₂'s reaction with dangling bonds and of the H's loss, with zero-point terms, HSE06 was 0.35 eV off on average (16% of their size). That missed our marks, but beat predicting no change between like cases. The others' mean misses were: HISS 0.36 eV (17%), r²SCAN 0.39 eV (18%). At the Si and Ge of a channel, its barriers counted from H₂ in the gas were on average 0.33 eV too low (21%), and its energies to free an H atom 0.48 eV too high (18%). Some of the measured barriers count from H₂ dissolved in the oxide, which could move that first error by 0.1 eV (6%) either way. Those are all in Si, SiGe, SiC or SiO₂, and no other material's, passivant's or step's energy was checked. r²SCAN's anharmonic X–H stretches were on average 2.6% from 12 measured ones, some of them on free surfaces. That failed our check, as it did no better between like cases than predicting no change. Against 10 measured levels of dangling bonds at Si and SiC under SiO₂, HSE06 was 0.58 eV off on average (28% of the gap). That failed our check, as it did no better between like cases than predicting no change. On Si its +1/0 levels were on average 0.31 eV too low (28%), and its 0/−1 levels 0.13 eV too high (12%). On SiC those of a C adatom over a second-layer C, which may not be the measured centre, were 2.01 eV too high (62%). On the hollow site, which was tried afterwards, its +1/0 level was 0.43 eV too low (13%), and its 0/−1 level 0.92 eV too high (28%). Against 46 measured levels of main-group defects in bulk crystals, placed in the middle of such stacks' channels, HSE06 gave a value for 43, and was 0.13 eV off on average (7% of the gap). That missed our marks, but beat predicting no change between like cases. Against 24 measured levels of transition metals placed likewise, HSE06 was 0.18 eV off on average (13% of the gap). That passed our check. Against 9 measured levels in insulators, which are less surely assigned, HSE06 gave a value for 7, and was 0.54 eV off on average (8% of the insulator's calculated gap), mostly too low. That missed our marks, but beat predicting no change between like cases. Against 36 measured valence offsets at insulators, HSE06 was 0.73 eV off on average (36% of their size), mostly too low. That missed our marks, but beat predicting no change between like cases. HSE06's isotropic hyperfine couplings were a median of 22% from 9 measured ones. That missed our marks, but beat predicting no change between like cases. For SiO₂ on the polar faces of 4H-SiC (model 3), the HSE06 barrier for holes from 4H-SiC into amorphous SiO₂, at its (0001) face, is 0.30 eV (11%) under the median of 4 laboratories' measurements, which span 1.1 eV. For SiO₂ on the polar faces of 4H-SiC (model 3), the HSE06 barrier for electrons from the valence edge of 4H-SiC into amorphous SiO₂, at its (0001) face, is 1.05 eV (18%) under one laboratory's measurement."], "members": [{"member": "F", "note": "The stack was built round an H atom at this site, so a larger passivant may have less room than one that was there as the insulator grew.", "HSE06": -2.63, "HISS": -2.77, "r²SCAN": -2.58}, {"member": "H", "HSE06": -2.12, "HISS": -2.16, "r²SCAN": -1.98}], "agreement": {"margin": 0.05, "all methods": {"on_each_member's_sign": {"agree": 2, "disagree": 0}, "on_each_pair's_order": {"agree": 1, "disagree": 0}}, "HISS against HSE06": {"on_each_member's_sign": {"agree": 2, "disagree": 0}, "on_each_pair's_order": {"agree": 1, "disagree": 0}, "mean_difference": -0.09, "mean_absolute_difference_as_percent_of_the_mean_size": 3.8, "mean_absolute_difference_in_changes_between_members_as_percent_of_their_mean_size": 19.6}, "r²SCAN against HSE06": {"on_each_member's_sign": {"agree": 2, "disagree": 0}, "on_each_pair's_order": {"agree": 1, "disagree": 0}, "mean_difference": 0.095, "mean_absolute_difference_as_percent_of_the_mean_size": 4.0, "mean_absolute_difference_in_changes_between_members_as_percent_of_their_mean_size": 17.6}}}]}